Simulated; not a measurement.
{"formula": "NaNiRhCl6", "space_group": "P-31c", "property": "refractive index and optical absorption", "method": {"name": "r²SCAN+U by independent particles, moved to HSE06's gap, without excitons, local fields, phonons or spin–orbit coupling", "program": "dft", "known_error": "We have no test on magnets, and in our tests on 54 other crystals with direct gaps over 1.2 eV, it missed the refractive index measured below the gap by 3% on average."}, "notes": ["In a magnet one shift for all transitions is crude, and those within an ion's own shell, which colour many such crystals, are missing.", "The onsets share the error of HSE06's gap. In our tests on 44 magnetic insulators of 3d metals, HSE06 missed the measured gap, mostly an edge of absorption, by 0.7 eV on average, and was usually too wide.", "Coordinates of k are in the reciprocal axes of the conventional cell.", "The remaining notes are on the crystal's structure and ground state.", "In our tests on five chlorides and bromides, the gap in r²SCAN with a U was up to 1.5 eV too narrow.", "r²SCAN+U can choose the wrong magnetic order, or give one to a crystal that really has none."], "caution": "The crystal's structure or ground state is in some doubt; see the notes after the results.", "values": {"refractive_index_at_long_wavelengths": 1.95, "electronic_permittivity": 3.78, "refractive_index_at_589_nm": 2.01, "refractive_index_at_589_nm_by_polarisation": {"across c": 2.04, "along c": 1.95}, "birefringence_at_long_wavelengths": 0.072, "birefringence_at_589_nm": 0.088, "abbe_number": 19, "onset_of_direct_absorption_at_1_per_μm_eV": 3.55, "onset_above_band_gap_eV": 0.07, "onset_of_direct_absorption_at_10_per_μm_eV": 3.67, "direct_absorption_at_589_nm_per_μm": 0, "efficiency_of_an_ideal_solar_cell_0.5_μm_thick_by_direct_absorption_percent": 1.1}, "structure": {"cell": {"a": 6.145, "c": 12.241}, "sites": [["Na", "2b", 0, 0, 0], ["Ni", "2c", "1/3", "2/3", 0.25], ["Rh", "2d", "2/3", "1/3", 0.25], ["Cl", "12i", 0.0076, 0.3645, 0.6408]], "relaxed_in": "r²SCAN+U (U = 2.4 eV on Ni)", "starting_structure": "a calculated one from the Alexandria database"}, "ground_state": {"method": "r²SCAN+U", "program": "dft", "energy_above_hull_meV_per_atom": 13, "magnetic_order": "ferromagnetic", "kind_of_order_is_decided_in_this_method": false}, "notes_on_the_results": {"notes": ["Every transition is moved up by 1.33 eV, which makes the least direct gap 3.51 eV, as in HSE06. The band gap in HSE06 is 3.49 eV, and without phonons nothing is absorbed between the two.", "The transition across r²SCAN+U's least direct gap, at a point near k = (0.44, −0.22, 0.4), is forbidden or nearly so: its Kane energy 2|p|²/m is under 0.01 eV. The first transition at that point whose mean Kane energy is 1 eV or more lies 1.99 eV higher.", "The polarisations' onsets lie close together: their spread, from where one reaches 1 per μm to where all do, is 0.01 eV.", "Up to 11 eV, the mean ε₂, smoothed by 0.1 eV, has peaks of 1.7 at 3.8 eV, 5.3 at 5.6 eV, 5.0 at 6.4 eV and 3.3 at 10.0 eV.", "The remaining notes are on the crystal's structure and ground state.", "The magnetic order is undecided, since the lowest states are too close to rank with confidence."]}, "run_times": {"this_property": ["HSE06 single point with band energies (18 atoms, 32 k-points, bands at 3 k-points, spin-polarised): 1.7 min on 16 vCPUs (Intel Xeon).", "r²SCAN+U single point with independent-particle optics (18 atoms, 108 k-points, 183 bands, k·p interpolation between the k-points, spin-polarised): 74 s on 16 vCPUs (Intel Xeon).", "r²SCAN+U single point with independent-particle optics (18 atoms, 108 k-points, 1 k-point for the optics, 51 empty bands, spin-polarised): 36 s on 16 vCPUs (Intel Xeon).", "Together these used 57 vCPU-minutes."]}}